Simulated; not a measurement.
{"formula": "CaAl2F8", "space_group": "C2/c", "property": "refractive index and optical absorption", "method": {"name": "r²SCAN by independent particles, moved to HSE06's gap, without excitons, local fields, phonons or spin–orbit coupling", "program": "dft", "known_error": "In our tests on 54 crystals with direct gaps over 1.2 eV, it missed the refractive index measured below the gap by 3% on average, while Abbe numbers were about a quarter too high, and absorption near the edge was often only half the measured."}, "notes": ["The onsets rest on HSE06's gap, which is too narrow in such halides, and leave out excitons, which lower a real edge and so take back part of that error. In our tests on five, that gap lay from 1.5 eV under the measured edge of absorption to 0.3 above it.", "The remaining notes are on the crystal's structure and ground state.", "The gap of a halide in r²SCAN is typically 25 to 35% too narrow, by our tests."], "structure": {"cell": {"a": 6.694, "b": 10.812, "c": 7.459, "beta": 91.68}, "sites": [["Ca", "4e", 0, 0.0345, 0.25], ["Al", "4c", 0.25, 0.25, 0], ["Al", "4e", 0, 0.3714, 0.25], ["F", "8f", 0.0374, 0.3518, 0.0103], ["F", "8f", 0.0793, 0.1218, 0.9674], ["F", "8f", 0.1915, 0.4751, 0.2866], ["F", "8f", 0.1925, 0.2387, 0.2417]], "relaxed_in": "r²SCAN", "starting_structure": "a calculated one from the Alexandria database"}, "values": {"refractive_index_at_long_wavelengths": 1.38, "electronic_permittivity": 1.91, "refractive_index_at_589_nm": 1.39, "refractive_index_at_589_nm_by_polarisation": {"at 38° from c": 1.37, "along b": 1.38, "at 37° from a": 1.4}, "birefringence_at_long_wavelengths": 0.027, "birefringence_at_589_nm": 0.027, "abbe_number": 130, "onset_of_direct_absorption_at_1_per_μm_eV": 9.98, "onset_above_band_gap_eV": 0.2, "onset_of_direct_absorption_at_10_per_μm_eV": 10.9, "direct_absorption_at_589_nm_per_μm": 0, "efficiency_of_an_ideal_solar_cell_0.5_μm_thick_by_direct_absorption_percent": 0.0}, "ground_state": {"method": "r²SCAN", "program": "dft", "energy_above_hull_meV_per_atom": 72, "magnetic_order": "none"}, "notes_on_the_results": {"notes": ["Every transition is moved up by 1.39 eV, which makes the least direct gap 9.90 eV, as in HSE06. The band gap in HSE06 is 9.78 eV, and without phonons nothing is absorbed between the two.", "The transition across r²SCAN's least direct gap, at Γ, is allowed: its Kane energy 2|p|²/m is 1.08 eV, as a mean over polarisations. Another strong transition lies only 0.07 eV higher, and isn't counted.", "Some polarisation reaches 1 per μm at 9.92 eV, and at 10.30 eV all of them do, a spread of 0.38 eV. The first polarisation lies along b and the last at 15° from a, 90° apart.", "Up to 17 eV, the mean ε₂, smoothed by 0.1 eV, has peaks of 1.5 at 13.2 eV and 1.4 at 14.4 eV."]}, "run_times": {"this_property": ["HSE06 single point with band energies (22 atoms, 3×3×3 k-mesh, bands at 5 k-points): 17 s on 16 vCPUs (AMD EPYC).", "r²SCAN single point with independent-particle optics (22 atoms, 60 k-points, 30-point k-mesh for the optics, 160 bands, k·p interpolation between the k-points): 71 s on 4 vCPUs (AMD EPYC).", "r²SCAN single point with independent-particle optics (22 atoms, 60 k-points, 1 k-point for the optics, 64 empty bands): 24 s on 4 vCPUs (AMD EPYC).", "Together these used 11 vCPU-minutes."]}}